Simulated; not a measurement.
{"formula": "Na3ThI7", "space_group": "Cm", "property": "electric field gradients and quadrupole couplings", "method": {"name": "r²SCAN+rVV10", "program": "dft", "known_error": "In our tests on 74 crystals, 83 quadrupole couplings of various elements lay typically 10% from the measured ones, and within 25% four times in five, though small ones can be far off."}, "notes": ["The gradients are for atoms at rest. Vzz is the tensor's principal value of largest size. A coupling is the size of eQVzz/h, for the isotope's tabulated quadrupole moment Q (Stone, IAEA, INDC(NDS)-0833, 2021). A site's number counts its element's sites in the structure's order.", "Spin–orbit coupling is left out, which can move the gradients at and beside Th and I. In our tests it moved some heavy elements' by next to nothing, and Bi's in Bi₂Se₃ by over half.", "We haven't compared a gradient at Th with measurement, so the known error doesn't cover it.", "The remaining notes are on the crystal's structure and ground state.", "The gap of a halide in r²SCAN+rVV10 is typically 25 to 35% too narrow, by our tests.", "With spin–orbit coupling a gap in r²SCAN+rVV10 is usually too narrow, so it needn't be nearer the real one than the gap without."], "caution": "Some of these results are doubtful; see the notes after them.", "structure": {"cell": {"a": 13.545, "b": 9.225, "c": 8.389, "beta": 117.26}, "sites": [["Na", "2a", 0, 0, 0], ["Na", "4b", 0.0297, 0.2817, 0.4539], ["Th", "2a", 0.6242, 0, 0.0369], ["I", "2a", 0.4243, 0, 0.1394], ["I", "2a", 0.7105, 0, 0.7432], ["I", "2a", 0.8974, 0, 0.265], ["I", "4b", 0.1866, 0.2228, 0.2778], ["I", "4b", 0.4631, 0.2273, 0.7585]], "relaxed_in": "r²SCAN+rVV10", "starting_structure": "a calculated one from the Alexandria database"}, "values": {"sites": {"Na1": {"Vzz_1e21_V_per_m2": 0.42, "asymmetry": 0.01, "isotope": "23Na", "quadrupole_coupling_size_MHz": 1.05, "highest_NQR_line_MHz": 0.526}, "Na2": {"Vzz_1e21_V_per_m2": 0.55, "asymmetry": 0.93, "isotope": "23Na", "quadrupole_coupling_size_MHz": 1.37, "highest_NQR_line_MHz": 0.779}, "Th": {"Vzz_1e21_V_per_m2": 4.55, "asymmetry": 0.11, "isotope": "229Th", "quadrupole_coupling_size_MHz": 342, "highest_NQR_line_MHz": 102}, "I1": {"Vzz_1e21_V_per_m2": 17.4, "asymmetry": 0.47, "Vzz_axis": "towards a neighbouring Th", "isotope": "127I", "quadrupole_coupling_size_MHz": 289, "highest_NQR_line_MHz": 83.4}, "I2": {"Vzz_1e21_V_per_m2": 15.7, "asymmetry": 0.05, "Vzz_axis": "towards a neighbouring Th", "isotope": "127I", "quadrupole_coupling_size_MHz": 261, "highest_NQR_line_MHz": 78.3}, "I3": {"Vzz_1e21_V_per_m2": 20.5, "asymmetry": 0.14, "Vzz_axis": "towards a neighbouring Th", "isotope": "127I", "quadrupole_coupling_size_MHz": 340, "highest_NQR_line_MHz": 102}, "I4": {"Vzz_1e21_V_per_m2": 15.3, "asymmetry": 0.67, "Vzz_axis": "towards a neighbouring Th", "isotope": "127I", "quadrupole_coupling_size_MHz": 255, "highest_NQR_line_MHz": 71.4}, "I5": {"Vzz_1e21_V_per_m2": 16.4, "asymmetry": 0.33, "Vzz_axis": "towards a neighbouring Th", "isotope": "127I", "quadrupole_coupling_size_MHz": 274, "highest_NQR_line_MHz": 80.4}}}, "ground_state": {"method": "r²SCAN+rVV10", "program": "dft", "energy_above_hull_meV_per_atom": 67, "magnetic_order": "none"}, "notes_on_the_results": {"notes": ["By Löwdin's projections, I1's p orbital along the axis of Vzz holds 1.71 electrons, and the two across it 1.88 each on average; I3's p orbital along the axis of Vzz holds 1.73 electrons, and the two across it 1.90 each on average; I5's p orbital along the axis of Vzz holds 1.70 electrons, and the two across it 1.87 each on average. These counts move charge from anions to cations, so they compare only between sites with like neighbours, and to about 0.03 electron. In our tests an imbalance of under 0.2 electron followed the gradient poorly.", "Where the asymmetry is near 1, Vzz's sign and axis say little."]}, "run_times": {"this_property": ["r²SCAN+rVV10 single point with electric field gradients (11 atoms, 80 k-points): 23 s on 16 vCPUs (Intel Xeon).", "r²SCAN+rVV10 single point (11 atoms, 80 k-points): 37 s on 16 vCPUs (Intel Xeon).", "Together these used 16 vCPU-minutes."]}}